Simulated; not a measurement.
{"formula": "InN", "space_group": "P6_3mc", "property": "relaxed structure and ground state", "method": {"name": "vdW-DF2", "program": "VASP 6.6.1", "in_general": "The crystal is relaxed with density functional theory in VASP, a plane-wave PAW code, using vdW-DF2, a nonlocal van der Waals functional, with spin. DFT starts from a learned potential's guess (PET-MAD or PET-OMat) where that lies near the starting structure, and from the starting structure too where the guess goes far. A few collinear magnetic orders are tried wherever a moment survives, and the relaxation keeps the starting symmetry unless such an order lowers it. All this is at 0 K, for perfectly ordered crystals, without zero-point energy, spin–orbit coupling or a Hubbard U. VASP gives the energies, forces and stresses, and our own optimiser moves the atoms and the cell, with the stress corrected for the finite cutoff."}, "structure": {"cell": {"a": 3.652, "c": 5.931}, "sites": [["In", "2b", "1/3", "2/3", 0], ["N", "2b", "1/3", "2/3", 0.3775]], "relaxed_in": "vdW-DF2", "starting_structure": "a measured one from the Crystallography Open Database", "before_relaxation": {"space_group": "P6_3mc", "cell": {"a": 3.533, "c": 5.693}, "sites": [["In", "2b", "1/3", "2/3", 0], ["N", "2b", "1/3", "2/3", 0.375]]}}, "values": {"volume_Å3_per_atom": 17.13, "density_g_per_cm3": 6.24, "formation_energy_eV_per_atom": 0.142, "band_gap_eV": 0.0, "magnetic_order": "none"}, "measured": ["Measured at an unlisted temperature: a = 3.533 Å and c = 5.693 Å (Juza and Hahn, Zeitschrift für anorganische und allgemeine Chemie, 1938; COD 1010169). Cells that old were often given in kX units, and so may be 0.2% too short. The relaxed volume is 11.3% larger. In the measured cell, the relaxed fractional coordinates put every atom within 0.01 Å of its measured place."], "notes_on_the_results": {"notes": ["Relaxed InN: space group P6_3mc, 4 atoms in the primitive cell, 17.13 Å³ per atom, 6.24 g/cm³", "Neighbours: In has 4 N (3 at 2.23 and 1 at 2.24 Å) [InN₄ tetrahedron]. N has 4 In (3 at 2.23 and 1 at 2.24 Å). The shortest In–In distance is 3.64 Å.", "Formation energy: 0.142 eV per atom, from tetragonal In (space group I4/mmm) and N₂ molecules.", "Magnetism: no moments survive from a start with parallel spins.", "Band gap (vdW-DF2): none, or under 0.05 eV, as the valence and conduction bands touch or nearly do. The density of states at the Fermi level, averaged over about 0.1 eV, is under 0.02 per eV per atom."]}, "run_times": {"this_calculation": ["VASP, vdW-DF2 single point (4 atoms, 75 k-points, spin-polarised, light settings): 20 s on 16 vCPUs (Intel Xeon).", "The learned potential PET-OMat, finite-difference Hessian to precondition DFT's relaxation, 2 runs (4 atoms): 8 to 9 s each on 4 vCPUs (AMD EPYC).", "VASP, vdW-DF2 relaxation, 2 runs (4 atoms, 3 steps): 65 s (320 k-points) and 1.8 min (2,025 k-points) on 16 vCPUs.", "VASP, vdW-DF2 single point with band energies (4 atoms, 847 k-points, bands at 576 k-points): 1.8 min on 16 vCPUs (AMD EPYC).", "Together these used 81 vCPU-minutes."]}}